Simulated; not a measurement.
{"formula": "Hf3NbAl8", "space_group": "R3m", "property": "surface energy and work function", "of": {"face": "(1 0 -1 1)", "terminations": ["half a plane of Al, with Hf at 0.83 Å, 3 Al at 1.11 Å, Hf at 1.39 Å, Al at 2.22 Å and Nb at 3.06 Å beneath it as cut", "half a plane of Al, with Hf at 0.84 Å, 3 Al at 1.11 Å and Nb at 1.39 Å beneath it as cut"]}, "method": {"name": "r²SCAN on a slab", "program": "dft", "known_error": "In our r²SCAN tests, work functions were 0.2 eV too low on average and up to 0.7 (37 faces of 16 crystals), and five elements' mean surface energies within 21% of measurement; compounds' are untested."}, "notes": ["The surface stress is rough: in our test on one face of a metal, it went from 0.8 to 1.9 N/m with the mesh and the thickness.", "The cut leaves half of one plane on each side, and a face that ends in a whole plane can have very different values.", "The cut breaks 25.5 Hf–Al (3.04 to 3.10 Å), 15.5 Al–Al (2.60 to 2.61 Å), 7.7 Nb–Al (3.05 to 3.06 Å), 4.4 Hf–Hf (3.21 Å) and 2.2 Hf–Nb (3.19 Å) bonds per nm², for the two new faces together.", "The slab's two sides differ, so its energy and stress are their means, and any pair of numbers is in the order of the terminations.", "The slab is bare and stoichiometric. A learned potential (PET-OMat) chose its cut and starting positions, from which r²SCAN relaxed it, with its middle held. A reconstruction may have been missed, and no other thickness was tried.", "The values leave out spin–orbit coupling."], "values": {"mean_surface_energy_J_per_m2": 1.7, "work_function_eV": [4.1, 4.11], "mean_tensile_surface_stress_averaged_over_directions_N_per_m": 2.6, "outer_atoms_move_out_from_slab_middle_A": [{"Al": -0.04}, {"Al": -0.08}]}, "structure": {"cell": {"a": 5.218, "c": 25.581}, "sites": [["Hf", "3a", 0, 0, 0], ["Hf", "3a", 0, 0, 0.126], ["Hf", "3a", 0, 0, 0.5024], ["Nb", "3a", 0, 0, 0.6255], ["Al", "3a", 0, 0, 0.3134], ["Al", "3a", 0, 0, 0.8137], ["Al", "9b", 0.1664, 0.8336, 0.8971], ["Al", "9b", 0.1665, 0.8335, 0.3964]], "relaxed_in": "r²SCAN", "starting_structure": "a calculated one from the Alexandria database", "slab": {"atoms": 72, "thickness_A": 13.4, "surface_cell": {"a": 9.04, "b": 10.44, "gamma": 73.2}}}, "ground_state": {"method": "r²SCAN", "program": "dft", "energy_above_hull_meV_per_atom": 32, "magnetic_order": "none"}, "notes_on_the_results": {"notes": ["Another cut of this face gives 1.68 J/m², as the mean of its two sides."]}, "run_times": {"this_property": ["The learned potential PET-OMat, first guess at the structure, which DFT may not use (12 atoms): 7 s on 4 vCPUs (AMD EPYC).", "The learned potential PET-OMat, screening and relaxations of candidate slabs, 3 runs (at most 112 atoms): from 52 s (1 face) to 3.2 min (12 faces) on 16 vCPUs, summing to 5.7 min.", "r²SCAN relaxation in a fixed cell, 6 runs (cell with vacuum): from 20 s (24 atoms, 49 k-points, 5 steps) to 3.3 min (72 atoms, 16 k-points, 5 steps) on 16 vCPUs (Intel Xeon), summing to 7.8 min.", "r²SCAN single point, 10 runs: from 21 s (24 atoms, 121 k-points, cell with vacuum) to 3.5 min (72 atoms, 36 k-points, cell with vacuum) on 16 vCPUs, summing to 13 min.", "Together these used 7.1 vCPU-hours.", "These runs were for 6 cuts of its faces together."]}}